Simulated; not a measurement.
{"conductor": "Pd2Si (Fe2P type)", "space_group": "P-62m (189)", "shape": "a free-standing (10-10) film with both faces ending in Pd that, as cut, lies 0.34 Å above the next layer, of Si", "atoms_in_the_bare_cut's_repeat": "Pd18Si9", "nominal_thickness_nm_at_r²SCAN's_lattice": 1.68, "series": ["The (10-10) films of Pd2Si (Fe2P type) with both faces ending in Pd that, as cut, lies 0.34 Å above the next layer, of Si", "Conductors' bare films of about 1.8 nm in thickness"], "about": "The ballistic conductance counts the channels that are open along the current, with the atoms at rest. It's the most that this perfect periodic structure could pass, with ideal contacts, and isn't a resistivity: a real line conducts far less once it's longer than a mean free path, and roughness can scatter its surface's states most.", "method": "Plane-wave PAW DFT in VASP, in r²SCAN, PBEsol, RPBE and PBEsol+SOC, at 450 eV, with the datasets Si and Pd, about 15 Å of vacuum and no dipole correction. The structure is r²SCAN's, and in PBEsol and RPBE it's scaled evenly to that method's own bulk volume, without being relaxed again. PBEsol+SOC adds spin–orbit coupling to PBEsol's converged potential, without further self-consistency. The self-consistent run, which gives the work function, has a Gaussian smearing of 0.06 eV, and k-points that span 60 Å or more. In its fixed potential we took the bands and their slopes at 292 k-points in r²SCAN, on a mesh that is 2 times as fine near the Fermi level. Our own script then continued each level linearly across its cell of that mesh, found the chemical potential at 300 K, and averaged the number of open channels over the electrons' energies. The bulk's values are calculated likewise, along the same direction. The nominal thickness is that of a layer that holds the conductor's atoms at the bulk's mean volume for an atom. The excess energy is at 0 K, over as much of the bulk crystal as its atoms make. 1 fΩ m² is 10⁻¹⁵ Ω m², and one quantum is 77.5 µS.", "structure_found_by": "It's a flat cut through the crystal. It keeps r²SCAN's bulk lattice along its plane, in the shortest repeat. PBEsol relaxed all its atoms, both as cut and from a shaken start with no symmetry. The shaken one ended no lower, to within 8 meV, so r²SCAN then relaxed the other. Longer repeats and other packings weren't searched, so it needn't be the lowest form, and a real film might reconstruct or break up. r²SCAN's relaxation has 0.1 eV of smearing, and k-points that span 40 Å or more. With those it also tried a start with parallel moments and one with mixed signs. No moment of 0.1 μB stayed that lowers the cell by 3 meV, so the final runs start with no spin.", "tests": "Our sums gave free electrons' exact conductance within 1% in one, two and three dimensions, but they can miscount at a node or a small gap, usually upwards, unless the mesh there is very fine. Several metals' bulk conductances are within about 1% of those that a second code, our DFT code, gave by another method, and CoSi's and CuAl2's within 3%. A finer mesh moved most tested bulks' by at most about 1%. In seven films, of Cu, Ru, Mo, NiAl, MoP, CoSi and NbAs, a cutoff of 600 eV, 5 Å more vacuum, denser k-points or a finer mesh for the bands moved r²SCAN's conductance by at most 1.1%, its excess energy by 0.4% and its work function by 0.03 eV (0.7%). ", "lab_check": "The conductance hasn't been checked against measurements. The work functions missed our check, on 24 clean faces of ten elements, in films of 1.5 nm or more, against Derry, Kern and Worth's recommended values (as arXiv:1902.07811 quotes them). On average r²SCAN's were 0.28 eV (5.9%) off, PBEsol's 0.20 eV (4.2%) and RPBE's 0.41 eV (8.7%), mostly too low, where our mark was 5%. Their changes between faces were 38 to 43% off, against a mark of 35%, though about 89% had the right sign.", "results": {"r²SCAN": {"ballistic_conductance_along": {"[0001]": {"in_quanta_of_2e2_over_h_per_nm_of_width": 6.87, "per_area_of_the_cross_section_per_fOhm_m2": 0.316, "the_bulk's_per_fOhm_m2": 0.469, "over_the_bulk's": 0.674, "quanta_with_the_chemical_potential_shifted_by_eV": {"-0.2": 8.62, "-0.1": 7.29, "+0.1": 7.28, "+0.2": 7.79}, "conductivity_over_the_bulk's_if_all_states_had_one_lifetime": 0.495}, "[1-210]": {"in_quanta_of_2e2_over_h_per_nm_of_width": 5.86, "per_area_of_the_cross_section_per_fOhm_m2": 0.27, "the_bulk's_per_fOhm_m2": 0.357, "over_the_bulk's": 0.755, "quanta_with_the_chemical_potential_shifted_by_eV": {"-0.2": 7.53, "-0.1": 6.05, "+0.1": 6.02, "+0.2": 6.63}, "conductivity_over_the_bulk's_if_all_states_had_one_lifetime": 0.542}}, "density_of_states_at_the_chemical_potential_per_eV_and_atom_of_the_conductor": 0.201, "the_bulk's_density_of_states": 0.192, "work_function_eV": 4.65, "excess_energy_eV_per_atom": 0.162, "excess_energy_per_nominal_surface_J_m2": 1.54}, "PBEsol": {"lengths_scaled_by": 0.9935, "ballistic_conductance_along": {"[0001]": {"in_quanta_of_2e2_over_h_per_nm_of_width": 6.82, "per_area_of_the_cross_section_per_fOhm_m2": 0.316, "the_bulk's_per_fOhm_m2": 0.478, "over_the_bulk's": 0.662, "quanta_with_the_chemical_potential_shifted_by_eV": {"-0.2": 8.87, "-0.1": 7.36, "+0.1": 7.4, "+0.2": 7.84}, "conductivity_over_the_bulk's_if_all_states_had_one_lifetime": 0.491}, "[1-210]": {"in_quanta_of_2e2_over_h_per_nm_of_width": 5.77, "per_area_of_the_cross_section_per_fOhm_m2": 0.267, "the_bulk's_per_fOhm_m2": 0.353, "over_the_bulk's": 0.758, "quanta_with_the_chemical_potential_shifted_by_eV": {"-0.2": 7.8, "-0.1": 6.18, "+0.1": 5.9, "+0.2": 6.46}, "conductivity_over_the_bulk's_if_all_states_had_one_lifetime": 0.549}}, "density_of_states_at_the_chemical_potential_per_eV_and_atom_of_the_conductor": 0.205, "the_bulk's_density_of_states": 0.198, "work_function_eV": 4.76, "excess_energy_eV_per_atom": 0.178, "excess_energy_per_nominal_surface_J_m2": 1.72}, "RPBE": {"lengths_scaled_by": 1.0131, "ballistic_conductance_along": {"[0001]": {"in_quanta_of_2e2_over_h_per_nm_of_width": 7.4, "per_area_of_the_cross_section_per_fOhm_m2": 0.336, "the_bulk's_per_fOhm_m2": 0.475, "over_the_bulk's": 0.708, "quanta_with_the_chemical_potential_shifted_by_eV": {"-0.2": 9.13, "-0.1": 7.46, "+0.1": 7.6, "+0.2": 7.64}, "conductivity_over_the_bulk's_if_all_states_had_one_lifetime": 0.5}, "[1-210]": {"in_quanta_of_2e2_over_h_per_nm_of_width": 6.19, "per_area_of_the_cross_section_per_fOhm_m2": 0.281, "the_bulk's_per_fOhm_m2": 0.359, "over_the_bulk's": 0.783, "quanta_with_the_chemical_potential_shifted_by_eV": {"-0.2": 7.9, "-0.1": 6.38, "+0.1": 6.56, "+0.2": 6.61}, "conductivity_over_the_bulk's_if_all_states_had_one_lifetime": 0.569}}, "density_of_states_at_the_chemical_potential_per_eV_and_atom_of_the_conductor": 0.229, "the_bulk's_density_of_states": 0.212, "work_function_eV": 4.48, "excess_energy_eV_per_atom": 0.126, "excess_energy_per_nominal_surface_J_m2": 1.17}, "PBEsol+SOC": {"lengths_scaled_by": 0.9935, "ballistic_conductance_along": {"[0001]": {"in_quanta_of_2e2_over_h_per_nm_of_width": 6.67, "per_area_of_the_cross_section_per_fOhm_m2": 0.309, "the_bulk's_per_fOhm_m2": 0.475, "over_the_bulk's": 0.651, "quanta_with_the_chemical_potential_shifted_by_eV": {"-0.2": 8.58, "-0.1": 7.11, "+0.1": 7.22, "+0.2": 7.43}, "conductivity_over_the_bulk's_if_all_states_had_one_lifetime": 0.477}, "[1-210]": {"in_quanta_of_2e2_over_h_per_nm_of_width": 5.66, "per_area_of_the_cross_section_per_fOhm_m2": 0.262, "the_bulk's_per_fOhm_m2": 0.35, "over_the_bulk's": 0.749, "quanta_with_the_chemical_potential_shifted_by_eV": {"-0.2": 7.53, "-0.1": 6.09, "+0.1": 5.77, "+0.2": 6.17}, "conductivity_over_the_bulk's_if_all_states_had_one_lifetime": 0.531}}, "density_of_states_at_the_chemical_potential_per_eV_and_atom_of_the_conductor": 0.206, "the_bulk's_density_of_states": 0.199}}, "agreement_on_the_conductance_per_area": {"[0001]": {"range_across_methods_as_percent_of_their_mean": 9, "it_is": "below the bulk's in every method"}, "[1-210]": {"range_across_methods_as_percent_of_their_mean": 7, "it_is": "below the bulk's in every method"}}, "inside_the_film": {"about": "In r²SCAN. The shares of the conductance along [0001] weigh each state by its projections on the atoms' spheres, which favour d orbitals.", "layers": 21, "spacings_of_the_top_layers_in_the_bulk_and_here_A": [[0.338, 0.261], [0.385, 0.197], [1.485, 1.537]], "percent_of_the_conductance_by_layer_from_the_top": [["Pd", 5.9], ["Si", 2.4], ["Pd", 4.9], ["Pd2Si", 10.6], ["Pd", 4.3], ["Si", 1.8], ["Pd", 4.6], ["Pd", 4.7], ["Si", 2.0], ["Pd", 3.7], ["Pd2Si", 10.3], ["Pd", 3.7], ["Si", 2.0], ["Pd", 4.7], ["Pd", 4.6], ["Si", 1.8], ["Pd", 4.3], ["Pd2Si", 10.6], ["Pd", 4.9], ["Si", 2.4], ["Pd", 5.9]]}, "structure_in_r²SCAN": {"repeat_A": [[3.5042, 0.0, 0.0], [0.0, 6.4791, 0.0]], "currents'_directions": {"[0001]": [1.0, 0.0, 0.0], "[1-210]": [0.0, -1.0, 0.0]}, "atoms_A": [["Pd", 1.752, 1.676, 7.678], ["Si", 3.504, 3.286, 7.939], ["Pd", 3.504, 5.676, 8.136], ["Pd", 1.752, 3.939, 9.604], ["Pd", 3.504, 1.679, 9.82], ["Si", 1.752, 6.465, 9.594], ["Pd", 3.504, 5.557, 11.13], ["Si", 3.504, 3.215, 11.605], ["Pd", 1.752, 1.124, 11.97], ["Pd", 1.752, 4.463, 13.076], ["Si", 3.504, 6.426, 13.42], ["Pd", 3.504, 2.338, 13.824], ["Pd", 1.752, 7.114, 15.3], ["Pd", 3.504, 4.906, 15.3], ["Si", 1.752, 3.195, 15.3], ["Pd", 3.504, 2.338, 16.776], ["Si", 3.504, 6.426, 17.18], ["Pd", 1.752, 4.463, 17.524], ["Pd", 1.752, 1.124, 18.63], ["Si", 3.504, 3.215, 18.995], ["Pd", 3.504, 5.557, 19.47], ["Pd", 1.752, 3.939, 20.996], ["Pd", 3.504, 1.679, 20.78], ["Si", 1.752, 6.465, 21.006], ["Pd", 3.504, 5.676, 22.464], ["Si", 3.504, 3.286, 22.661], ["Pd", 1.752, 1.676, 22.922]]}, "run_times": ["r²SCAN relaxation of a bulk crystal, in VASP, 2 runs (9 atoms): 97 to 179 s each on 16 vCPUs (AMD EPYC, Intel Xeon).", "r²SCAN bands of a bulk crystal, in VASP (9 atoms): 724 s on 32 vCPUs (AMD EPYC).", "PBEsol relaxation of a bulk crystal, in VASP, 2 runs (9 atoms): 49 to 246 s each on 16 vCPUs (AMD EPYC).", "PBEsol bands of a bulk crystal, in VASP (9 atoms): 239 s on 32 vCPUs (AMD EPYC).", "RPBE relaxation of a bulk crystal, in VASP, 2 runs (9 atoms): 89 to 162 s each on 16 vCPUs (AMD EPYC).", "RPBE bands of a bulk crystal, in VASP (9 atoms): 246 s on 32 vCPUs (AMD EPYC).", "PBEsol bands with spin–orbit coupling of a bulk crystal, in VASP (9 atoms): 772 s on 32 vCPUs (AMD EPYC).", "PBEsol relaxation of a film, in VASP, 2 runs (27 atoms): 868 to 2,090 s each on 32 vCPUs (AMD EPYC).", "r²SCAN relaxation of a film, in VASP (27 atoms): 3,196 s on 32 vCPUs (Intel Xeon).", "r²SCAN single point of a film, in VASP, 2 runs (27 atoms): 1,147 to 1,963 s each on 32 vCPUs (Intel Xeon).", "r²SCAN bands of a film, in VASP (27 atoms): 4,560 s on 32 vCPUs (AMD EPYC).", "r²SCAN single point of a bulk crystal, in VASP (9 atoms): 484 s on 16 vCPUs (AMD EPYC).", "PBEsol bands of a film, in VASP (27 atoms): 4,160 s on 32 vCPUs (AMD EPYC).", "PBEsol single point of a bulk crystal, in VASP (9 atoms): 136 s on 16 vCPUs (AMD EPYC).", "RPBE bands of a film, in VASP (27 atoms): 2,000 s on 32 vCPUs (Intel Xeon).", "RPBE single point of a bulk crystal, in VASP (9 atoms): 285 s on 16 vCPUs (AMD EPYC).", "PBEsol bands with spin–orbit coupling of a film, in VASP (27 atoms): 16,611 s on 32 vCPUs (AMD EPYC)."]}